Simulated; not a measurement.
{"formula": "K2TlBr3", "space_group": "Immm", "property": "lattice thermal conductivity", "of": {"temperature_K": 300}, "method": {"name": "the phonons' Boltzmann equation with three-phonon, four-phonon and isotope scattering, and wave-like tunnelling between branches, on forces from r²SCAN+rVV10", "program": "The DFT code, phono3py 4.13 and FourPhonon 1.3, with our own scripts for the force constants", "known_error": "In our tests near 300 K, some in PBEsol, crystals that were too anharmonic for this method or had imaginary modes came out at 0.3 to 4 times the measured value."}, "notes": ["The crystal is taken as perfectly ordered, and any mixing of its elements on one kind of site, as in a solid solution, would usually lower the conductivity, and greatly if their masses differ widely.", "An element's sites are numbered in the order in which the structure lists them.", "Wavevectors q are in the reciprocal axes of the conventional cell.", "The vibrations are calculated without spin–orbit coupling, which can shift them with such heavy atoms.", "The remaining notes are on the crystal's structure and ground state.", "Without spin–orbit coupling, the gap in r²SCAN+rVV10 of a halide of Tl or Pb is typically about 10% too narrow.", "With spin–orbit coupling a gap in r²SCAN+rVV10 is usually too narrow, so it needn't be nearer the real one than the gap without."], "caution": "Some of these results are doubtful; see the notes after them.", "structure": {"cell": {"a": 4.626, "b": 6.557, "c": 13.975}, "sites": [["K", "4i", 0, 0, 0.3349], ["Tl", "2a", 0, 0, 0], ["Br", "2d", 0.5, 0, 0.5], ["Br", "4j", 0.5, 0, 0.1705]], "relaxed_in": "r²SCAN+rVV10", "starting_structure": "a calculated one from the Alexandria database"}, "values": {"conductivity_W_per_m_K": null}, "ground_state": {"method": "r²SCAN+rVV10", "program": "dft", "energy_above_hull_meV_per_atom": 11, "magnetic_order": "none"}, "notes_on_the_results": {"notes": ["The conductivity isn't settled, since in displacements as large as thermal motion's at 300 K the cubic forces are 35.0% of the harmonic ones, and we trust force constants of the lattice at rest only up to 30%. Its phonons' widths are on average 6.0% of their frequencies. The fitted force constants give no imaginary phonon.", "The solution itself came to 1.17 W/(m K), as a mean over directions. That and the figures below may be far off, and count as no values. In our tests, crystals that were too anharmonic mostly came out at 0.4 to 0.9 times their measured conductivities, but CuI at 4 times. The force constants were fitted to the forces in 156 randomly displaced supercells, with Born charges found by perturbation theory with r²SCAN.", "By direction, the solution came to 0.89 W/(m K) along a, 1.83 along b and 0.79 along c.", "The heat capacity is 1.15 MJ/(m³ K). In displacements as large as classical thermal motion's, the cubic forces are 35% of the harmonic ones. The strongest bonds set that figure, which says little of a loosely held atom. Over all the modes, most of which carry little heat, the phonons' widths are on average 6.0% of their frequencies, and would be 3.7% without four-phonon scattering. Four-phonon collisions make 19% of the scattering of those that carry the heat.", "Half of the heat is carried by phonons below 29 cm⁻¹, and nine tenths below 64, in a spectrum that reaches 160 and whose widest gap runs from 98 to 111. Half is carried by free paths of over 11 nm, in modes that hold 3.5% of the heat capacity. Half is carried by phonons that are faster than 1.5 km/s, and half by those that live longer than 7.0 ps. These medians follow whichever modes still carry the heat, so more scattering can raise them. Those figures are of the mean over directions. In the worst one, half of the heat is carried by modes that hold 0.76% of the heat capacity, and the carriers' velocities have a median component that way of 0.98 km/s, and their lifetimes a median of 8.0 ps. In the best, those are 2.1%, 1.7 km/s and 6.6 ps.", "By frequency, in steps of 10 cm⁻¹ from zero, the shares of the heat are 9, 18, 28, 17, 10, 6, 5 and 3%, with 4% above 80. By branch, counted from the lowest at each wavevector, the first 6 carry 32, 21, 15, 11, 5 and 4%, and the other 12 together 11%.", "These are the 8 modes with the largest shares of the heat on this mesh of 2,210 wavevectors, each with its number of equivalent wavevectors, its frequency, speed and lifetime, and their joint share: branch 1 at q = (1/17, 1/13, 1/5), ×8, 7 cm⁻¹, 1.1 km/s, 95 ps, 1.2%; branch 1 at q = (1/17, 0, 0), ×2, 4 cm⁻¹, 0.98 km/s, 380 ps, 1.1%; branch 2 at q = (1/17, 0, 1/5), ×4, 6 cm⁻¹, 1.2 km/s, 140 ps, 1.1%; branch 2 at q = (0, 1/13, 0), ×2, 4 cm⁻¹, 0.92 km/s, 420 ps, 1.0%; branch 3 at q = (0, 1/13, 1/5), ×4, 15 cm⁻¹, 2.5 km/s, 22 ps, 0.8%; branch 1 at q = (0, 1/13, 0), ×2, 4 cm⁻¹, 0.91 km/s, 330 ps, 0.8%; branch 3 at q = (1/17, 1/13, 0), ×4, 14 cm⁻¹, 2.8 km/s, 17 ps, 0.7%; branch 1 at q = (1/17, 0, 1/5), ×4, 6 cm⁻¹, 0.89 km/s, 150 ps, 0.7%. The modes nearest Γ also stand for the longer waves that the mesh misses, so their shares, and those of the lowest frequencies, depend on the mesh. The four-phonon rates are sampled at random, so the lifetime and share of a mode that is scattered mostly that way can be far off.", "It would be 27% higher without four-phonon scattering, the same with one isotope of each element, and 1% lower by relaxation times, which treat every collision as resisting the flow. Tunnelling between modes gives 13% of it, or 0.15 W/(m K), which is left out of the shares of the heat above. Our own correction for the longest sound waves, which phono3py's mesh samples poorly, gives 4% of the conductivity. In grains of 100 nm, whose walls scatter every phonon, it is 1.01 W/(m K), or 86% as much. That includes 0.15 W/(m K) of tunnelling, which was calculated again with the walls' scattering added to the modes' widths. Of the heat in those grains, tunnelling aside, half is carried below 30 cm⁻¹ and nine tenths below 67, and the lowest three branches carry 64%. With tunnelling, the conductivity within such a grain is 0.78 W/(m K) along a, 1.60 along b and 0.66 along c. Tunnelling isn't calculated again for the mean values without four-phonon scattering and with one isotope of each element, but is held at 0.15 W/(m K).", "By the fitted force constants, the lowest optical mode at Γ is 35 cm⁻¹, moving the atoms mostly along b, with 62% of its kinetic energy on Br (38% on Br2 and 24% on Br1), 23% on Tl and 15% on K; and the lowest mode of the waves that double the cell, at the zone-boundary point q = (0, 0, 1), is 19 cm⁻¹, moving the atoms mostly along b, with 62% of its kinetic energy on Tl and 36% on Br (32% on Br1). Under 40 cm⁻¹ the fit can be off by tens of cm⁻¹, and can hide a weak instability. A mode can be low because its atoms are heavy, so these shares needn't show which atom is held most loosely.", "At 300 K its phonons are strongly damped. Heat then also shifts their frequencies, which is left out, and can change the value by a third or more.", "A separate calculation of its harmonic spectrum, by frozen waves, found no imaginary mode at its own wavevectors."]}, "run_times": {"this_property": ["Drawing of randomly displaced supercells: 2 s on 4 vCPUs (AMD EPYC).", "r²SCAN+rVV10 single point, 28 runs: from 10 s (18 atoms, 2×2×2 k-mesh) to 28 s (18 atoms, 12 k-points) on 4 vCPUs (Intel Xeon), summing to 10 min.", "r²SCAN+rVV10 single point, 132 runs: from 5 s (18 atoms, 18 k-points) to 24 s (30 atoms, 12 k-points) on 16 vCPUs, summing to 26 min.", "r²SCAN DFPT permittivity and Born charges with their ground state (6 atoms, 48 k-points, 324-point k-mesh for the density and further k-points of its own for the field's response): 1.7 min on 4 vCPUs (Intel Xeon).", "phono3py and FourPhonon, phonon Boltzmann transport with three-phonon scattering and randomly sampled four-phonon processes, after a fit of force constants to given forces (6 atoms, 2,210 three-phonon q-points): 6.3 min on 16 vCPUs (Intel Xeon).", "Together these used 9.5 vCPU-hours."]}}